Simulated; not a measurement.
{"title": "First ligand exchange, on α-cristobalite SiO₂(101) with 4.9 single silanols per nm²: SiI₄ binds at O–H and loses I as HI", "sort": "first ligand exchange", "process": "Steps of this sort occur in a precursor's half-cycle of atomic layer deposition. These molecules and this surface are one of many combinations that were calculated for comparison, and need not be a working process.", "equation": "O–H* + SiI₄ → O–SiI₃* + HI", "notation": "A star marks what is bound to the surface.", "surface": "α-cristobalite SiO₂(101) with 4.9 single silanols per nm²", "molecules": ["SiI₄, silicon tetraiodide", "HI, hydrogen iodide"], "series": [{"series": "on several surfaces: SiI₄ binds at X–H and loses I as HI", "what_changes": "the surface", "here": "α-cristobalite SiO₂(101) with 4.9 single silanols per nm²"}, {"series": "on α-cristobalite SiO₂(101) with 4.9 single silanols per nm²: MI₄ binds at O–H and loses I as HI", "what_changes": "the central atom M", "here": "Si"}, {"series": "on α-cristobalite SiO₂(101) with 4.9 single silanols per nm²: SiL₄ binds at O–H and loses L as HL", "what_changes": "the ligand L", "here": "I"}, {"series": "on α-cristobalite SiO₂(101) with 4.9 single silanols per nm²: a precursor of Si binds at O–H and loses I as HI", "what_changes": "the rest of the precursor", "here": "SiI₄"}], "method": {"slab": "The slab was cut from the bulk crystal, with two sheets of tetrahedra. Its lowest layers are held at the bulk's places, and their cut bonds are capped with H. Its top was annealed with the learned potential PET-MAD-S 1.6, and r²SCAN+rVV10 then chose among several forms. The cell has r²SCAN+rVV10's own lattice constants. For this record DFT relaxed all but the 40 held atoms of the slab's 112 (Si₃₂H₁₆O₆₄), in a periodic cell of 12.86 by 12.86 Å at 99° (1.63 nm²) that is 27.5 Å high. Any DFT that went into making the slab beforehand, as for its lattice constants, was done in our DFT code, another plane-wave PAW code.", "dft": "Plane-wave PAW DFT in VASP 6.6.1, with a cutoff of 500 eV, the Γ point alone, Gaussian smearing of 0.01 eV and a dipole correction. Each gas is one molecule in a box, at the same cutoff. The PAW datasets are VASP's H_GW, I, O_GW_new and Si, whose projectors are applied in real space on slabs. Structures were converged on r²SCAN+rVV10's own forces, to 0.03 eV/Å unless a doubt says otherwise, by our optimiser, in which a learned potential only chooses the next point. Each energy is then a single point from a fresh start, with its total moment held at a whole number. Where a closed shell on a slab had orbitals that polarise easily, or a narrow gap, a start with opposed moments was tried too, and a triplet if that won, if the gap was narrow or, in r²SCAN+rVV10, if one atom had filled and empty levels close together. A molecule with a small gap was tried at other total moments. Other methods began from r²SCAN+rVV10's moments, and on a slab kept an open shell's total. The lowest state is given, and that search can miss a lower one. The values in HSE06-D3(BJ), rev-vdW-DF2 and RPBE are such single points on r²SCAN+rVV10's structures, and not those methods' own minima or saddles. RPBE has no dispersion term, so can put a state that dispersion binds, as it does a large adsorbed molecule, far too high. Short launches in RPBE start each run, seed its spins, and print the charges of r²SCAN+rVV10's orbitals, which they then hold still. Their energies and forces, of which VASP can warn, aren't used.", "search": "Paths were searched with the potential PET-MAD (PET-MAD-S 1.6, learned from r²SCAN without spin), with D3(BJ) added. From 8 choices of reacting atoms it relaxed 226 poses with the bonds half made, tried to climb from 22 of them to saddles, and drove the bonds from 20 other starts, and found 28 paths, repeats included. The choices were of these sorts: at an OH bonded to one Si, with that group's own hydrogen; at an OH bonded to one Si, whose proton is passed on by an OH bonded to one Si. A second learned potential made 133 further searches for saddles and relaxed 200 poses of the adsorbed gas. 9 of the lowest paths were then tried in DFT. The record gives one that runs downhill from the gas if there is one, and otherwise the lowest, preferring those without side reactions. Each saddle has a negative curvature in DFT, and was followed down on both sides. A lower path, or another reaction altogether, may exist. Any barrier between the gas and the path's start wasn't searched for in DFT.", "clusters": "A value “on a cluster” is the slab's in HSE06-D3(BJ), plus the named method's less HSE06-D3(BJ)'s on H4I4OSi2, which is cut from each structure around the reacting atoms, with H on its 3 cut bonds. A gas is its own cluster. Those runs are PySCF's, all-electron and scalar-relativistic (X2C), with density fitting and no counterpoise correction. The functionals are in x2c-TZVPPall with added diffuse functions, and the VV10 and rVV10 terms are evaluated on densities that were converged without them. CCSD(T) is on restricted Hartree–Fock orbitals in x2c-TZVPPall, with a frozen core, and without the empty natural orbitals that MP2 and HSE06 hardly fill. MP2 adds those orbitals and the step to x2c-QZVPPall with diffuse functions, without extrapolating. Whatever the cluster leaves out, such as most of a molecule's binding by dispersion, stays the hybrid's. As a test of the cut, the change from r²SCAN+rVV10 to HSE06-D3(BJ) in the barrier differs by 0.01 eV between cluster and slab, or 1% of that value. In six other cases, ωB97M-V's values on a cluster lay a mean 0.07 eV (6%) from its values on the whole slab in our DFT code, mostly binding more, and 0.19 eV (25%) for one adsorption.", "zero_point_terms": "They are harmonic, from the vibrations of 8 atoms at and around the reacting bonds, with all the others held. Each is for r²SCAN+rVV10's own states, and needn't suit a method whose value is between others. DFT's are from central differences of 0.03 Å, which soften the turning of an X–H, so that a free H₂'s or HF's reads up to about 200i cm⁻¹. "}, "known_errors": ["This sort of step missed our check against measurements. Against 4 measured apparent activation energies, of silanes with silica's OH and of water with Al–CH₃, with zero-point terms added, r²SCAN+rVV10 was off by 0.27 eV on average (31% of their mean size), and too low in 2. On the same structures the error was 0.26 eV (30%) in HSE06-D3(BJ), 0.28 eV (33%) in rev-vdW-DF2, 0.48 eV (56%) in RPBE. Of 5 differences over 0.3 eV between those cases, r²SCAN+rVV10 had the right sign in 3, and was off by 0.45 eV (55%) on average. One reference was measured in supercritical CO₂, and one is our slope through two measured rates. No barrier of a metal precursor, or on a nitride, was checked. As a rough test of energies, one molecule's ligand exchanges in r²SCAN+rVV10 released this share of a whole cycle's measured heat, which includes the film's condensation: 72% for Al₂O₃. These checks, and any counts of repeated searches, are from calculations in our DFT code, another code. On our DFT code's structures for 81 cases, VASP's barriers and energies differed from that code's by a mean 0.016 eV in r²SCAN+rVV10 (1.4% of their mean size), by 0.009 eV or less in HSE06-D3(BJ) and RPBE (under 1%), and by 0.031 eV in rev-vdW-DF2 (3%). In the 38 quickest of 64 cases that were repeated whole, r²SCAN+rVV10's values differed by a median 0.013 eV (1%). But three of those searches ended with another path or site, and had values up to fourfold, or 1.5 eV, apart.", "In 97 random steps of this kind, searched with one potential, a second search with twice the tries found a path more than 0.1 eV lower, or one with no barrier, in 16, where barriers averaged 0.9 eV. Three slower ones hadn't ended, and neither search can find a mechanism that wasn't among its routes.", "In our DFT code, a finer k-mesh moved barriers and reaction energies by under 0.01 eV on average (under 1%), and by 0.17 eV at most.", "Energies are electronic ones, extrapolated to no smearing, with no zero-point, thermal or entropy terms and no spin–orbit coupling. They hold for this slab and coverage, and the slab's size wasn't varied for this case."], "reacting_bonds": {"site_and_mechanism": "at an OH bonded to one Si, with that group's own hydrogen", "bonds_to_form": ["H109–I114", "Si113–O105"], "bonds_to_break": ["O105–H109", "Si113–I114"]}, "outcome": "One saddle was found on the path.", "values": [{"quantity": "barrier", "definition": "The energy of the saddle less that of the adsorbed complex. The path itself starts 0.20 eV above the latter, and no barrier between those two was calculated.", "eV": {"r²SCAN+rVV10": 1.09, "CCSD(T) on a cluster": 1.16, "HSE06-D3(BJ)": 1.1, "rev-vdW-DF2": 1.03, "RPBE": 1.23, "ωB97M-V on a cluster": 1.11}, "agreement": "The slab's 3 methods with dispersion span 0.07 eV, or 6% of r²SCAN+rVV10's value.", "zero_point_term_to_add_eV": {"r²SCAN+rVV10": 0.0}}, {"quantity": "saddle's energy from the gas", "definition": "The energy of the saddle less that of the reactants apart. It's negative where the saddle lies below the gas's level.", "eV": {"r²SCAN+rVV10": 0.46, "CCSD(T) on a cluster": 0.32, "HSE06-D3(BJ)": 0.21, "rev-vdW-DF2": 0.43, "RPBE": 1.55, "ωB97M-V on a cluster": 0.24}, "agreement": "The slab's 3 methods with dispersion agree on the sign, and span 0.25 eV, or 54% of r²SCAN+rVV10's value. RPBE, without dispersion, has the same sign as r²SCAN+rVV10.", "zero_point_term_to_add_eV": {"r²SCAN+rVV10": 0.01}}, {"quantity": "reverse barrier", "definition": "The energy of the saddle less that of the path's end.", "eV": {"r²SCAN+rVV10": 1.35, "CCSD(T) on a cluster": 1.55, "HSE06-D3(BJ)": 1.33, "rev-vdW-DF2": 1.21, "RPBE": 1.5, "ωB97M-V on a cluster": 1.46}, "agreement": "The slab's 3 methods with dispersion span 0.14 eV, or 10% of r²SCAN+rVV10's value.", "zero_point_term_to_add_eV": {"r²SCAN+rVV10": 0.11}}, {"quantity": "largest rise", "definition": "Each method's own largest rise from one state to a later one, between the reactants and the products, among the states that it calculated. In r²SCAN+rVV10 it's from the adsorbed complex to the saddle.", "eV": {"r²SCAN+rVV10": 1.09, "CCSD(T) on a cluster": 1.16, "HSE06-D3(BJ)": 1.1, "rev-vdW-DF2": 1.03, "RPBE": 1.55, "ωB97M-V on a cluster": 1.11}, "agreement": "The slab's 3 methods with dispersion span 0.07 eV, or 6% of r²SCAN+rVV10's value.", "zero_point_term_to_add_eV": {"r²SCAN+rVV10": 0.0}}, {"quantity": "adsorption energy", "definition": "The energy of the adsorbed complex less that of the reactants apart. It's negative where the gas binds, before it reacts. Places near the reacting sites were searched, and DFT also began from the lowest pose of a separate search over the whole face.", "eV": {"r²SCAN+rVV10": -0.64, "CCSD(T) on a cluster": -0.84, "HSE06-D3(BJ)": -0.89, "rev-vdW-DF2": -0.6, "RPBE": 0.32, "ωB97M-V on a cluster": -0.87}, "agreement": "The slab's 3 methods with dispersion agree on the sign, and span 0.29 eV, or 45% of r²SCAN+rVV10's value. RPBE, without dispersion, has the opposite sign to r²SCAN+rVV10.", "zero_point_term_to_add_eV": {"r²SCAN+rVV10": 0.02}}, {"quantity": "reaction energy", "definition": "The energy of the products apart less that of the reactants apart. It's negative where the step releases energy. The surface after was relaxed from this path's end, and may not be in its lowest form.", "eV": {"r²SCAN+rVV10": -0.49, "CCSD(T) on a cluster": -0.77, "HSE06-D3(BJ)": -0.61, "rev-vdW-DF2": -0.37, "RPBE": 0.01, "ωB97M-V on a cluster": -0.75}, "agreement": "The slab's 3 methods with dispersion agree on the sign, and span 0.24 eV, or 49% of r²SCAN+rVV10's value.", "zero_point_term_to_add_eV": {"r²SCAN+rVV10": -0.13}}, {"quantity": "reaction energy to the lowest product found", "definition": "The same equation's energy, to the lowest product of a separate search over sites and conformers, which a learned potential proposed and DFT relaxed. No path to that product was calculated. This case's series take this value. Its route or site, before it relaxed: at an OH bonded to one Si, whose proton is passed on by an OH bonded to one Si. In it O98 is bonded to Si113 and Si74; H102 is bonded to O105; O105 is bonded to H102 and Si81; Si113 is bonded to O98, I117, I116 and I115. It's the lower of the two in r²SCAN+rVV10, but in RPBE the product of the plain reaction energy lies lower.", "eV": {"r²SCAN+rVV10": -0.68, "HSE06-D3(BJ)": -0.81, "rev-vdW-DF2": -0.59, "RPBE": 0.08}, "agreement": "The slab's 3 methods with dispersion agree on the sign, and span 0.22 eV, or 32% of r²SCAN+rVV10's value. RPBE, without dispersion, has the opposite sign to r²SCAN+rVV10."}, {"quantity": "reaction energy before anything leaves", "definition": "The energy of the path's end less that of the reactants apart.", "eV": {"r²SCAN+rVV10": -0.9, "CCSD(T) on a cluster": -1.22, "HSE06-D3(BJ)": -1.12, "rev-vdW-DF2": -0.78, "RPBE": 0.05, "ωB97M-V on a cluster": -1.22}, "agreement": "The slab's 3 methods with dispersion agree on the sign, and span 0.34 eV, or 38% of r²SCAN+rVV10's value. RPBE, without dispersion, has the opposite sign to r²SCAN+rVV10.", "zero_point_term_to_add_eV": {"r²SCAN+rVV10": -0.1}}, {"quantity": "desorption energy of what leaves", "definition": "The energy of the products apart less that of the path's end. It includes the surface's relaxation afterwards, and no barrier to it was searched for.", "eV": {"r²SCAN+rVV10": 0.41, "CCSD(T) on a cluster": 0.45, "HSE06-D3(BJ)": 0.51, "rev-vdW-DF2": 0.41, "RPBE": -0.04, "ωB97M-V on a cluster": 0.47}, "agreement": "The slab's 3 methods with dispersion agree on the sign, and span 0.10 eV, or 24% of r²SCAN+rVV10's value. RPBE, without dispersion, has the opposite sign to r²SCAN+rVV10.", "zero_point_term_to_add_eV": {"r²SCAN+rVV10": -0.03}}], "rate_constants": {"about": "log₁₀ of rates in s⁻¹ over one saddle at one site, by harmonic transition-state theory. Each takes its method's energies, and r²SCAN+rVV10's quantum vibrations of the atoms that the zero-point terms cover, with those under 50 cm⁻¹ raised to that. The spread is that of the methods with dispersion. It isn't the whole error, since tunnelling, other paths, anharmonic motion and the other atoms' entropy are left out. None is given where a barrier is too low for the theory, or from a molecule that the method binds by under 3kT. They haven't been checked against measurements, and aren't rates of growth or etching.", "tables": [{"of": "From the gas over the saddle. It's for a free site and an ideal gas at 1 Torr, and holds while adsorbed molecules mostly desorb again. None is given where they would mostly fill the site.", "rates": [{"celsius": 100, "log10_per_second": {"r²SCAN+rVV10": -7.9, "CCSD(T) on a cluster": -6.1, "HSE06-D3(BJ)": -4.6, "rev-vdW-DF2": -7.5, "RPBE": -22.6, "ωB97M-V on a cluster": -4.9}, "spread_in_decades": 3.3}, {"celsius": 200, "log10_per_second": {"r²SCAN+rVV10": -6.4, "CCSD(T) on a cluster": -5.0, "HSE06-D3(BJ)": -3.8, "rev-vdW-DF2": -6.1, "RPBE": -18.0, "ωB97M-V on a cluster": -4.1}, "spread_in_decades": 2.6}, {"celsius": 300, "log10_per_second": {"r²SCAN+rVV10": -5.4, "CCSD(T) on a cluster": -4.2, "HSE06-D3(BJ)": -3.2, "rev-vdW-DF2": -5.1, "RPBE": -15.0, "ωB97M-V on a cluster": -3.5}, "spread_in_decades": 2.2}, {"celsius": 400, "log10_per_second": {"r²SCAN+rVV10": -4.7, "CCSD(T) on a cluster": -3.7, "HSE06-D3(BJ)": -2.8, "rev-vdW-DF2": -4.5, "RPBE": -12.8, "ωB97M-V on a cluster": -3.0}, "spread_in_decades": 1.9}]}, {"of": "From the adsorbed complex over the saddle. The molecule can desorb instead, so this doesn't rank gases by how readily they react.", "rates": [{"celsius": 100, "log10_per_second": {"r²SCAN+rVV10": -2.7, "CCSD(T) on a cluster": -3.7, "HSE06-D3(BJ)": -2.9, "rev-vdW-DF2": -1.9, "RPBE": null, "ωB97M-V on a cluster": -2.9}, "spread_in_decades": 1.8}, {"celsius": 200, "log10_per_second": {"r²SCAN+rVV10": 0.4, "CCSD(T) on a cluster": -0.4, "HSE06-D3(BJ)": 0.2, "rev-vdW-DF2": 1.0, "RPBE": null, "ωB97M-V on a cluster": 0.2}, "spread_in_decades": 1.4}, {"celsius": 300, "log10_per_second": {"r²SCAN+rVV10": 2.4, "CCSD(T) on a cluster": 1.7, "HSE06-D3(BJ)": 2.3, "rev-vdW-DF2": 2.9, "RPBE": null, "ωB97M-V on a cluster": 2.2}, "spread_in_decades": 1.2}, {"celsius": 400, "log10_per_second": {"r²SCAN+rVV10": 3.8, "CCSD(T) on a cluster": 3.3, "HSE06-D3(BJ)": 3.7, "rev-vdW-DF2": 4.3, "RPBE": null, "ωB97M-V on a cluster": 3.7}, "spread_in_decades": 1.0}]}, {"of": "Backwards from the path's end over the saddle. The molecule can desorb instead, so this doesn't rank gases by how readily they react.", "rates": [{"celsius": 100, "log10_per_second": {"r²SCAN+rVV10": -8.6, "CCSD(T) on a cluster": -11.2, "HSE06-D3(BJ)": -8.2, "rev-vdW-DF2": -6.6, "RPBE": null, "ωB97M-V on a cluster": -10.0}, "spread_in_decades": 4.6}, {"celsius": 200, "log10_per_second": {"r²SCAN+rVV10": -4.5, "CCSD(T) on a cluster": -6.5, "HSE06-D3(BJ)": -4.2, "rev-vdW-DF2": -2.9, "RPBE": null, "ωB97M-V on a cluster": -5.6}, "spread_in_decades": 3.6}, {"celsius": 300, "log10_per_second": {"r²SCAN+rVV10": -1.8, "CCSD(T) on a cluster": -3.5, "HSE06-D3(BJ)": -1.6, "rev-vdW-DF2": -0.5, "RPBE": null, "ωB97M-V on a cluster": -2.7}, "spread_in_decades": 3.0}, {"celsius": 400, "log10_per_second": {"r²SCAN+rVV10": 0.1, "CCSD(T) on a cluster": -1.3, "HSE06-D3(BJ)": 0.3, "rev-vdW-DF2": 1.2, "RPBE": null, "ωB97M-V on a cluster": -0.7}, "spread_in_decades": 2.5}]}]}, "notes": ["Where two minima follow each other on the path, the saddle between them wasn't located. They can differ in conformation or in bonding.", "HSE06-D3(BJ)'s exact exchange is on VASP's coarser grid (PRECFOCK = Fast). "], "states": {"about": "All of these are r²SCAN+rVV10's, unless a key names another method. An atom's number is its place in the cell, and a bonded neighbour is any atom within about 1.3 times the sum of the covalent radii, which at a saddle can be a mere contact. Energies count from the surface before the step, with any arriving gas far away. An imaginary wavenumber is from DFT's curvature along a direction that the optimiser's model gave, so its size is roughly a lower limit. Stiff vibrations are the harmonic ones above 1300 cm⁻¹, of the atoms around the reacting bonds alone. A slab's gap and edges are those of the whole thin slab at its k-points, surface states and underside included, so they aren't the material's own. Where a molecule has no bound empty level, its LUMO is a state of its box. The dipole is the whole cell's, and is positive where its positive end is on top. Bader's charges are from VASP's smooth valence density, in basins that critic2 found, and in tests lay up to 0.23 e from those of our DFT code (about 6% of Si's, and 10% of H's). ", "in_order": [{"state": "the surface before the step", "is": "a minimum", "lengths_Å": {"O105–H109": 0.96}, "stiff_vibrations_per_cm": [3773], "bonded_neighbours_Å": {"O105": "H109 0.96, Si81 1.63", "H109": "O105 0.96"}, "bader_charges_e": {"O105": -1.49, "H109": 0.69}, "gap_eV": {"r²SCAN+rVV10": 6.71, "HSE06-D3(BJ)": 7.75}, "band_edges_from_the_vacuum_eV": {"r²SCAN+rVV10": {"highest_filled": -8.31, "lowest_empty": -1.6}, "HSE06-D3(BJ)": {"highest_filled": -9.2, "lowest_empty": -1.44}}, "dipole_e_Å": -0.1}, {"state": "the arriving gas", "is": "a molecule of SiI₄", "lengths_Å": {"Si113–I114": 2.44}, "bonded_neighbours_Å": {"Si113": "I115 2.44, I116 2.44, I117 2.44, I114 2.44", "I114": "Si113 2.44"}, "bader_charges_e": {"Si113": 1.9, "I114": -0.48}, "homo_lumo_gap_eV": {"r²SCAN+rVV10": 3.62, "HSE06-D3(BJ)": 4.26}}, {"state": "the adsorbed complex", "is": "a minimum off the path, the lowest that was found with the gas whole, which may lie at another site", "energy_eV": -0.64, "lengths_Å": {"Si113–I114": 2.43, "I115–H103": 2.71, "I117–H104": 2.95}, "stiff_vibrations_per_cm": [3723], "bonded_neighbours_Å": {"H103": "O99 0.97", "H104": "O100 0.97", "Si113": "I116 2.43, I114 2.43, I117 2.45, I115 2.46", "I114": "Si113 2.43", "I115": "Si113 2.46", "I117": "Si113 2.45"}, "bader_charges_e": {"H103": 0.65, "H104": 0.64, "Si113": 1.86, "I114": -0.47, "I115": -0.45, "I117": -0.44, "sum over the atoms from the gas": 0.09}, "gap_eV": {"r²SCAN+rVV10": 3.55, "HSE06-D3(BJ)": 4.22}, "dipole_e_Å": 0.17}, {"state": "the path's start", "is": "a minimum", "energy_eV": -0.44, "lengths_Å": {"H109–I114": 4.37, "Si113–O105": 4.23, "O105–H109": 0.97, "Si113–I114": 2.45}}, {"state": "intermediate 1", "is": "a minimum", "energy_eV": -0.45, "lengths_Å": {"H109–I114": 3.61, "Si113–O105": 3.68, "O105–H109": 0.97, "Si113–I114": 2.45}}, {"state": "the saddle", "is": "a saddle", "energy_eV": 0.46, "lengths_Å": {"H109–I114": 2.65, "Si113–O105": 1.96, "O105–H109": 0.98, "Si113–I114": 2.7}, "angles_deg": {"O105–H109–I114": 108, "Si113–I114–H109": 55, "H109–O105–Si113": 109, "I114–Si113–O105": 82}, "stiff_vibrations_per_cm": [3451], "bonded_neighbours_Å": {"O105": "H109 0.98, Si81 1.72, Si113 1.96", "H109": "O105 0.98", "Si113": "O105 1.96, I116 2.44, I115 2.54, I117 2.54, I114 2.70", "I114": "Si113 2.70"}, "bader_charges_e": {"O105": -1.56, "H109": 0.71, "Si113": 1.86, "I114": -0.45}, "gap_eV": {"r²SCAN+rVV10": 2.19, "HSE06-D3(BJ)": 2.84}, "dipole_e_Å": -0.27}, {"state": "the path's end", "is": "a minimum", "energy_eV": -0.9, "lengths_Å": {"H109–I114": 1.62, "Si113–O105": 1.61, "O105–H109": 4.36, "Si113–I114": 5.03}, "stiff_vibrations_per_cm": [2279], "bonded_neighbours_Å": {"O105": "Si113 1.61, Si81 1.63", "H109": "I114 1.62", "Si113": "O105 1.61, I117 2.43, I116 2.44, I115 2.46", "I114": "H109 1.62"}, "bader_charges_e": {"O105": -1.62, "H109": -0.03, "Si113": 2.34, "I114": 0.06}, "gap_eV": {"r²SCAN+rVV10": 4.07, "HSE06-D3(BJ)": 4.72}, "dipole_e_Å": 0.15}, {"state": "the surface after the step", "is": "a minimum", "lengths_Å": {"Si113–O105": 1.61}, "bonded_neighbours_Å": {"O105": "Si113 1.61, Si81 1.63", "Si113": "O105 1.61, I117 2.43, I116 2.43, I115 2.46"}, "bader_charges_e": {"O105": -1.62, "Si113": 2.34}, "gap_eV": {"r²SCAN+rVV10": 4.07, "HSE06-D3(BJ)": 4.71}, "band_edges_from_the_vacuum_eV": {"r²SCAN+rVV10": {"highest_filled": -6.88, "lowest_empty": -2.82}, "HSE06-D3(BJ)": {"highest_filled": -7.34, "lowest_empty": -2.63}}, "dipole_e_Å": 0.1}, {"state": "the leaving gas", "is": "a molecule of HI", "lengths_Å": {"H109–I114": 1.61}, "stiff_vibrations_per_cm": [2340], "bonded_neighbours_Å": {"H109": "I114 1.61", "I114": "H109 1.61"}, "bader_charges_e": {"H109": -0.04, "I114": 0.04}, "homo_lumo_gap_eV": {"r²SCAN+rVV10": 5.61, "HSE06-D3(BJ)": 6.2}}]}, "structures": {"about": "Positions in Å of the reacting groups and the atoms that hold them, with the vacuum along +z. The slab is periodic in its plane, so two bonded atoms may be printed a cell apart. The minima and saddles are r²SCAN+rVV10's.", "the path's start": "Si81 5.04 12.24 12.76; O105 4.69 11.55 14.19; H109 5.19 10.77 14.46; Si113 3.40 9.38 17.59; I114 2.16 8.01 15.99; I115 3.05 8.52 19.84; I116 5.79 9.30 17.06; I117 2.61 11.68 17.45", "the saddle": "Si81 5.13 12.20 12.73; O105 4.86 11.49 14.27; H109 4.88 10.51 14.22; Si113 4.39 12.04 16.09; I114 3.30 9.57 16.14; I115 2.60 12.72 17.76; I116 6.51 11.54 17.20; I117 4.66 14.44 15.31", "the path's end": "Si81 5.11 12.28 12.77; O105 4.96 11.68 14.28; H109 2.88 8.90 16.91; Si113 5.14 11.98 15.85; I114 2.01 8.05 15.84; I115 2.94 12.53 16.79; I116 5.98 9.96 16.93; I117 6.65 13.84 16.26"}, "run_times": ["search for the step's paths with the learned potential PET-MAD and D3(BJ) (117 atoms): 6,978 s on 16 vCPUs (AMD EPYC).", "first guesses at the step's saddles with the learned potential PET-MAD and D3(BJ) (117 atoms): 433 s on 16 vCPUs (AMD EPYC).", "searches for saddles and their ends with a learned potential, and not DFT, 3 runs (117 atoms): 13 to 212 s each on one shared H100.", "relaxations with a learned potential, and not DFT, 2 runs (115 to 117 atoms): 20 to 25 s each on one shared H100.", "checks of the proposed structures with the learned potential PET-MAD and D3(BJ), 2 runs (117 atoms): 47 to 289 s each on 8 vCPUs (AMD EPYC).", "search for the lowest product with the learned potential PET-MAD and D3(BJ) (117 atoms): 469 s on 16 vCPUs (AMD EPYC).", "single points of a molecule or a capped cluster in HSE06-D3(BJ), ωB97M-V, r²SCAN+rVV10, in a triple-zeta basis, in PySCF, 7 runs (2 to 11 atoms): 14 to 161 s each on 8 vCPUs (AMD EPYC).", "CCSD(T) of a molecule or a capped cluster in a triple-zeta basis, with MP2 in a quadruple-zeta one, in PySCF, 2 runs (2 to 6 atoms): 9 to 17 s each on 8 vCPUs (AMD EPYC).", "CCSD(T) of a molecule or a capped cluster in a triple-zeta basis, with MP2 in a quadruple-zeta one, in PySCF, 5 runs (5 to 11 atoms): 436 to 2,421 s each on 16 vCPUs (AMD EPYC, Intel Xeon)."]}